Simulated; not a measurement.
{"formula": "YbAs", "space_group": "Fm-3m", "property": "a calculation that gave no result", "of": "the elastic constants, and the bulk, shear and Young's moduli, in a hybrid", "method": {"name": "small strains in a hybrid, starting from the crystal as relaxed in r²SCANh", "program": "dft", "in_general": "The crystal is strained slightly along each independent direction, in the hybrid that relaxed it and its own magnetic order. Each cell's atoms are relaxed on a coarse k-mesh, and r²SCAN's change of stress on a fine one corrects for that, except in a magnetic or correlated insulator, or where a strain nearly closes r²SCAN's gap. The moduli are Hill's means at 0 K. The DFT code relaxes the crystal and each strained cell's atoms, and gives the stresses. Our own scripts combine them and fit the constants."}, "notes": ["Its times may leave out other runs that it had begun."], "structure": {"cell": {"a": 5.8}, "sites": [["Yb", "4a", 0, 0, 0], ["As", "4b", 0.5, 0.5, 0.5]], "relaxed_in": "r²SCANh", "starting_structure": "a measured one from the Crystallography Open Database"}, "notes_on_the_results": {"notes": ["The electrons did not reach self-consistency."]}, "run_times": {"this_calculation": ["r²SCAN relaxation in a fixed cell for the elastic constants, 5 runs (4 atoms, 4,212 k-points, spin-polarised, 1 step): 71 s to 6.9 min each on 16 vCPUs (AMD EPYC), summing to 18 min.", "r²SCAN relaxation in a fixed cell for the elastic constants, with its SCF unconverged, 2 runs (4 atoms, 4,212 k-points, spin-polarised): 4.1 to 10 min each on 16 vCPUs.", "r²SCANh relaxation in a fixed cell for the elastic constants, with its SCF unconverged, 2 runs (4 atoms, 216 k-points, spin-polarised): 87 s to 1.7 min each on 16 vCPUs (Intel Xeon).", "Together these used 9.5 vCPU-hours."]}}